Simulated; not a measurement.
{"molecule": "GaCl3(py)", "what": "The cross section and rate for the ionisation of trichloro(pyridine)gallium by electrons, with its polarisability, in the gas", "formula": "C5H5Cl3GaN", "ligands": {"py": "pyridine"}, "about": "Each species is calculated as one molecule in vacuum, in its lowest form found. Molecules are chosen to fill series, and some have never been made.", "series": ["The ions of MCl3(py), in the gas", "The ions of Ga(py)X3, in the gas", "The ions of GaCl3L (L neutral), in the gas"], "method": {"structure": "The lowest form found of the neutral, a singlet, from starts that the learned potential OrbMol-v2 proposed. It was relaxed in ωB97X-D3(BJ), in PySCF.", "cross_section": "The binary-encounter-Bethe (BEB) model of Kim and Rudd (Phys. Rev. A 50, 3954), a formula with no fitted constant, on the binding and kinetic energies of Hartree–Fock orbitals from PySCF 2.15.1. Those are in def2-TZVP. The level with the largest share (93%) of the orbital that ωB97X-D3(BJ)'s ion lacks is moved to ωB97M-V's vertical ionisation energy, as is any that lies above that, and the others keep Hartree–Fock's energies, which are often too deep. The rates depend strongly on those levels, so they're rougher than the peak. It's the total over all the ions that a collision gives, but leaves out excitation followed by autoionisation. Orbitals of like energies are listed together. Atoms beyond Ne have that basis uncontracted, and SBKJC core potentials, after Huo and Kim (Chem. Phys. Lett. 319, 576). Ionisation from those cores is left out.", "on_G₀W₀'s_levels": "The same sum, on ωB97X-D3(BJ)'s orbitals in that basis, with their binding energies from PySCF's G₀W₀ (density-fitted, by analytic continuation), and with no level moved. Each estimates a band of the photoelectron spectrum, without spin–orbit coupling, though beyond about 20 eV a real band often breaks up into satellites. Levels that DFT puts deeper than 40 eV only keep DFT's energies, and are marked so. A level's make-up is Löwdin's, in the free atoms' orbitals.", "dipole_and_polarisability": "ωB97M-V without its VV10 term, in PySCF, with all electrons in x2c-TZVPPall and diffuse functions. The polarisability is the electronic part alone, from the dipole in small static fields."}, "checks_against_measurements": ["On 13 measured peak cross sections of main-group molecules (etchants, CO2 and halides of Si, Ga, Ge and Sn), BEB on Hartree–Fock's levels is off by a mean of 1.54 Å² (20.6%), and it misses the limits that were set beforehand (20% in values, 50% in their differences, and 85% of those with the right sign). Its mean signed error is -9.8%, and its largest is 3.71 Å². Its differences between related molecules are 38% off, and 10 of the 11 that are clearly not zero have the right sign. On those 13, BEB on G₀W₀'s levels is off by 22.7%, and misses the limits too. On 7 more (alcohols, oxides of nitrogen and C2H2), which are too few to judge, the two are off by 12.5% and 20.6%, or 16.1% and 19.5% with a rough value for SiMe4.", "The rates, and the cross sections away from the peak, aren't checked.", "On 240 measured photoelectron bands up to 20 eV, of 50 small closed-shell molecules with no metal (matched in order), G₀W₀ is off by a mean of 0.24 eV (1.6%) and at most 1.0 eV, which passes the limit of 3% that was set beforehand. On 58 measured first bands of closed shells, many with heavy atoms, G₀W₀ is off by a mean of 0.15 eV (1.3%) and at most 0.5 eV, which passes the limit of 3% that was set beforehand. Radicals' aren't checked.", "On 16 measured polarisabilities (of hydrides, halides, three metallocenes and OsO4), ωB97M-V is off by a mean of 0.31 Å³ (3.6%), which passes the limit of 6% that was set beforehand, as do its trends. It had no case like this one, so this counts as unchecked."], "vertical_ionisation_energy_eV": {"ωB97M-V": 10.66, "PBE0-D3(BJ)": 10.1, "r²SCAN-D4": 9.75, "B2GP-PLYP-D3(BJ)": 10.69}, "Hartree–Fock_orbitals_[binding_eV,kinetic_eV,electrons]": [[10.9, 28.9, 2], [11.6, 24.1, 2, "moved to the ionisation energy"], [11.8, 26.2, 4], [12.0, 29.2, 2], [12.2, 26.9, 4], [12.4, 27.8, 2], [13.5, 24.4, 4], [14.0, 40.0, 2], [15.7, 38.2, 2], [15.9, 29.2, 2], [16.8, 30.3, 2], [18.0, 33.9, 4], [19.1, 35.8, 2], [19.7, 42.4, 2], [21.4, 28.6, 2], [25.0, 43.1, 4], [28.3, 29.6, 4], [29.0, 23.0, 2], [29.8, 44.4, 2], [31.2, 47.5, 2], [33.2, 341.7, 10], [36.5, 53.5, 2], [124.3, 166.7, 6], [180.2, 88.5, 2], [307.9, 435.9, 10], [426.0, 601.9, 2]], "BEB_cross_section_Å²": {"12 eV": 0.348, "15 eV": 2.98, "20 eV": 7.87, "30 eV": 15.0, "50 eV": 21.3, "70 eV": 22.7, "100 eV": 22.2, "200 eV": 17.8, "500 eV": 10.6, "1000 eV": 6.5}, "its_peak": {"eV": 76, "Å²": 22.7}, "BEB_rate_coefficient_for_Maxwellian_electrons_m³_per_s": {"kT = 2 eV": {"value": 4e-16, "with_the_methods'_highest_and_lowest_ionisation_energies": [4e-16, 4.7e-16]}, "kT = 3 eV": {"value": 3.8e-15, "with_the_methods'_highest_and_lowest_ionisation_energies": [3.8e-15, 4.2e-15]}, "kT = 5 eV": {"value": 2.7e-14, "with_the_methods'_highest_and_lowest_ionisation_energies": [2.7e-14, 2.9e-14]}, "kT = 10 eV": {"value": 1.5e-13, "with_the_methods'_highest_and_lowest_ionisation_energies": [1.5e-13, 1.5e-13]}}, "on_G₀W₀'s_levels": {"G₀W₀_levels_[binding_eV,kinetic_eV,electrons,make-up]": [[10.9, 25.5, 4, "98% Cl 3p"], [11.1, 28.7, 6, "85% Cl 3p"], [11.3, 28.9, 2, "55% C 2p, 43% Cl 3p"], [11.4, 29.7, 2, "80% Cl 3p"], [12.0, 32.5, 2, "43% C 2p, 33% Cl 3p"], [12.6, 26.1, 4, "70% Cl 3p"], [12.8, 41.6, 2, "26% N 2p, 26% Cl 3p"], [14.5, 38.9, 2, "61% C 2p, 29% H 1s"], [14.8, 30.9, 2, "36% Cl 3p, 32% C 2p"], [15.4, 31.7, 2, "57% C 2p, 37% N 2p"], [16.4, 33.8, 4, "52% C 2p"], [17.5, 36.5, 2, "38% C 2p, 37% H 1s"], [17.7, 42.8, 2, "74% C 2p"], [19.3, 29.5, 2, "48% C 2p, 22% H 1s"], [22.0, 45.0, 4, "42% C 2p, 29% C 2s"], [23.8, 83.4, 4, "70% Cl 3s"], [24.5, 85.2, 2, "64% Cl 3s"], [25.9, 141.3, 2, "41% C 2s, 31% Ga 3d"], [26.7, 265.4, 6, "74% Ga 3d"], [26.8, 62.9, 2, "52% C 2s, 24% C 2p"], [26.8, 353.0, 2, "100% Ga 3d"], [26.9, 282.3, 2, "81% Ga 3d"], [30.9, 51.2, 2, "39% N 2s, 31% C 2s"], [106.1, 165.5, 6, "100% Ga 3p", "DFT's"], [157.0, 87.8, 2, "99% Ga 3s", "DFT's"], [281.8, 435.4, 10, "99% C 1s", "DFT's"], [394.7, 601.3, 2, "100% N 1s", "DFT's"]], "BEB_cross_section_Å²": {"12 eV": 0.675, "15 eV": 3.85, "20 eV": 9.48, "30 eV": 17.4, "50 eV": 23.8, "70 eV": 25.2, "100 eV": 24.5, "200 eV": 19.6, "500 eV": 11.7, "1000 eV": 7.2}, "its_peak": {"eV": 74, "Å²": 25.2}, "BEB_rate_coefficient_for_Maxwellian_electrons_m³_per_s": {"kT = 2 eV": 5.3e-16, "kT = 3 eV": 4.8e-15, "kT = 5 eV": 3.3e-14, "kT = 10 eV": 1.8e-13}, "agreement": "Its first level, at 10.87 eV, is 2% above ωB97M-V's vertical ionisation energy without its spin–orbit shift. Its peak is 11% above that on Hartree–Fock's levels, and its rate at kT = 3 eV is 27% above theirs."}, "in_ωB97M-V": {"dipole_moment_D": 8.83, "mean_polarisability_Å³": 19.6}, "atoms_in_ωB97X-D3(BJ)_Å": "Ga 0.000 0.000 0.000; Cl 0.021 -2.104 -0.462; Cl -1.944 0.932 0.004; Cl 1.601 1.127 -0.903; C -0.409 0.126 2.927; C -0.073 0.063 4.274; C 1.264 -0.123 4.624; C 2.222 -0.240 3.616; C 1.808 -0.166 2.292; N 0.520 0.013 1.969; H -1.434 0.277 2.583; H -0.853 0.161 5.032; H 1.559 -0.176 5.676; H 3.279 -0.385 3.846; H 2.508 -0.241 1.456", "run_times": ["ωB97X-D3(BJ) relaxations of a neutral species, with its vibrations, and its single points in four functionals and with spin–orbit coupling, and its ions at that structure, its Hartree–Fock orbitals and its dipole in small fields, in PySCF (15 atoms): 1,777 s on 8 vCPUs (AMD EPYC).", "ωB97X-D3(BJ) single points of a neutral and its cation, with the neutral's Hartree–Fock orbitals and G0W0 levels, in PySCF (15 atoms): 324 s on 8 vCPUs (AMD EPYC)."]}